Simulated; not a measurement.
{"formula": "BaMn3Ge2", "space_group": "P6_3/mmc", "property": "magnetic moments under pressure", "method": {"name": "r²SCAN, from cells of slightly less and more volume with the shape and atoms relaxed, at 0 K", "program": "dft", "known_error": "In our tests of r²SCAN on three strongly magnetic metals, the net moment's fall with pressure was within 12% of the measured one in two of them, but three times too small in YFe₂, and in 29 crystals whose d ln m/d ln V was 1 or more, another meta-GGA found no magnetic order in half, and typically differed by a factor of two in the rest."}, "notes": ["r²SCAN can give V, Cr or Mn moments that are too large, or that the real metal lacks, and may then make it far too soft. In one test, on ten metals in which a third or more of the atoms were of those elements and had at least 1 μB, three bulk moduli were 24 to 43% below the measured ones, and the rest within 18%.", "The remaining notes are on the crystal's structure and ground state.", "r²SCAN can give a metal moments that are too large, or that the real one lacks, and can choose the wrong order.", "r²SCAN's large moments on Mn made several metals' volumes over 5% too large in our tests."], "caution": "The crystal's structure or ground state is in some doubt; see the notes after the results.", "values": {"log_moment_slope_with_log_volume": 0.46, "hydrostatic_bulk_modulus_GPa": 56.6}, "structure": {"cell": {"a": 4.349, "c": 15.722}, "sites": [["Ba", "2b", 0, 0, 0.25], ["Mn", "2a", 0, 0, 0], ["Mn", "4f", "1/3", "2/3", 0.0651], ["Ge", "4f", "1/3", "2/3", 0.6032]], "relaxed_in": "r²SCAN", "starting_structure": "a guess, made by putting other elements into a known structure and scaling its cell"}, "ground_state": {"method": "r²SCAN", "program": "dft", "energy_above_hull_meV_per_atom": 38, "magnetic_order": "ferrimagnetic", "kind_of_order_is_decided_in_this_method": false}, "notes_on_the_results": {"notes": ["With 2% less and more volume (steps of 0.02 in ln V), and the shape and atoms relaxed, in the same magnetic order, the pressure changes by +1.18 and −1.09 GPa, which is a bulk modulus of 56.6 GPa. Each 1% of volume changes a by 0.30% and c by 0.40%.", "The integral of the spin density's size, which is 2.11 μB per atom, changes by −0.93% when squeezed and by +0.89% when stretched, so d ln m/d ln V is 0.46. The net moment changes by −0.035 and +0.035 μB per formula unit.", "The remaining notes are on the crystal's structure and ground state.", "The magnetic order is undecided, since the lowest states are too close to rank with confidence."]}, "run_times": {"this_property": ["r²SCAN relaxation in a fixed cell, 5 runs (12 atoms, 576 k-points, spin-polarised): from 18 s to 46 s (both of those: 2 steps) on 16 vCPUs, summing to 2.6 min."]}}